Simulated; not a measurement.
{"formula": "BaB2Se4", "space_group": "Cccm", "property": "point defect", "of": {"defect": "Se vacancy", "site": ["Se", "8k", 0.25, 0.25, 0.1393]}, "method": {"name": "DD-RSH-CAM supercell at one k-point, with the atoms held where r²SCAN+rVV10 left them after a search in PBEsol, and corrected for its size", "program": "VASP 6.6.1, with our DFT code for the band gap and the permittivities, and pydefect 0.10.1 for the correction", "known_error": "Seven anion vacancies' levels were 0.2 eV from measured ones on average."}, "notes": ["The remaining notes are on the crystal's structure and ground state.", "The crystal lies 16 meV per atom above another structure of this formula, one built by analogy with a form of BaB₂S₄, in space group Cc.", "The gap in r²SCAN+rVV10 is typically 20 to 30% too narrow, by our tests."], "caution": "Some of these results are doubtful; see the notes after them.", "structure": {"cell": {"a": 5.542, "b": 11.079, "c": 11.089}, "sites": [["Ba", "4a", 0, 0, 0.25], ["B", "8l", 0.0002, 0.2517, 0], ["Se", "8k", 0.25, 0.25, 0.1393], ["Se", "8l", 0.2495, 0.8894, 0]], "relaxed_in": "r²SCAN+rVV10", "starting_structure": "a calculated one, made by putting other elements into a structure from the Materials Project or the Crystallography Open Database and relaxing it with the learned potential PET-OMat"}, "values": {"host_band_gap_eV": 3.03, "stable_charges": [2, 1, 0], "further_charges_may_be_stable": true, "transition_levels": [{"charges": "+2/+1", "above_valence_band_eV": 1.58, "below_conduction_band_eV": 1.45}, {"charges": "+1/0", "above_valence_band_eV": 1.63, "below_conduction_band_eV": 1.41}]}, "ground_state": {"method": "r²SCAN+rVV10", "program": "our DFT code", "energy_above_hull_meV_per_atom": 16, "magnetic_order": "none"}, "notes_on_the_results": {"notes": ["Charges from +2 to 0 were calculated, in a supercell of 56 atoms whose images lie 11.1 Å apart. There, at one mean-value k-point, away from Γ, VASP relaxed eight defect structures with PBEsol, and then, with r²SCAN+rVV10, the best at each charge that the defect held. A relaxation stops, often at its first step in the second functional, once it is predicted to gain under 4 meV more in the first or 8 meV in the second, and that gain is counted. One that runs out of steps may have up to 50 meV left. The size correction (after Kumagai and Oba) uses a static permittivity of 7.5 to 9.9 by axis. Of two sites it is on the one that is lowest at a charge of +2, by 0.03 eV in PBEsol. Its other charges were started only there, and on another site its levels may differ.", "VASP then ran DD-RSH-CAM on three of the defect's structures and on the perfect cell, with the atoms held. Those are the states that were stable in r²SCAN or might become so, and the hybrid hasn't tested any other charge. The valence-band top is the perfect cell's highest level, moved by r²SCAN's step from its k-point to the true top, and the gap of 3.0 eV is DD-RSH-CAM's by our DFT code. DD-RSH-CAM's share of exact exchange falls from 100% at short range to 19% at long range, which is the inverse of the crystal's electronic permittivity, and is half way between at 0.4 Å.", "As the Fermi level rises through the gap, the defect's charge goes from +2 to +1, then 0. (+2/+1) lies 1.58 eV above the valence-band top and 1.45 eV below the conduction-band bottom. (+1/0) lies 1.63 eV above the valence-band top and 1.41 eV below the conduction-band bottom. No negative state was found to be stable in the gap.", "Counting from the valence-band top, the study from r²SCAN+rVV10's energies, in HSE06's gap of 2.5 eV, has (+2/0) at 1.00 eV. That puts (+2/0) 1.54 eV below HSE06's conduction-band bottom.", "At a charge of +2, its 2 nearest B (at first 2.07 Å away) move about 0.45 Å outwards. At a charge of +1, with one unpaired electron and 69% of the atoms' spin on one B, its 2 nearest B (at first 2.07 Å away) move by up to 0.5 Å outwards. At a charge of 0, its 2 nearest B (at first 2.07 Å away) move about 0.2 Å inwards.", "No run was made at a negative charge, since the search stops where PBEsol shows no level of the defect's own for more electrons, so such a state isn't ruled out.", "The charge +1 is stable by only 0.02 eV, which is within this method's error, so it may not be stable at all."]}, "run_times": {"this_property": ["Our DFT code, r²SCAN DFPT permittivity and Born charges with their ground state (14 atoms, 48 k-points, further k-points of its own for the field's response): 38 s on 16 vCPUs (Intel Xeon).", "Our DFT code, RPA@r²SCAN dielectric matrix at one q-point with its ground state (14 atoms, 3 k-points, 1,420 empty bands, 150 eV screening cutoff): 59 s on 16 vCPUs (Intel Xeon).", "Our DFT code, DD-RSH-CAM single point (14 atoms, 24 k-points): 98 s on 16 vCPUs (Intel Xeon).", "Our DFT code, DD-RSH-CAM's screened stand-in single point with band energies (14 atoms, 24 k-points, bands at 1 k-point): 76 s on 16 vCPUs (Intel Xeon).", "Our DFT code, r²SCAN single point, 2 runs (14 atoms): 9 s (24 k-points) and 20 s (144 k-points) on 4 vCPUs (AMD EPYC).", "Our DFT code, r²SCAN single point with band energies (14 atoms, 24 k-points, bands at 56 k-points): 12 s on 16 vCPUs (AMD EPYC).", "Our DFT code, r²SCAN single point with band energies, 2 runs (14 atoms): 12 s (81 k-points, bands at 4 k-points) and 13 s (24 k-points, bands at 8 k-points) on 4 vCPUs.", "Our DFT code, HSE06 single point with band energies (14 atoms, 24 k-points, bands at 1 k-point): 96 s on 16 vCPUs (Intel Xeon).", "Our DFT code, r²SCAN DFPT Γ-point phonons, permittivity and Born charges with their ground state (14 atoms, 48 k-points, further k-points of its own for the field's response): 2.6 min on 16 vCPUs (Intel Xeon).", "pydefect, finite-size charge corrections, 9 runs: 2 to 3 s each on 4 vCPUs, summing to 21 s.", "Its runs, timed or not, include those on the perfect crystal, and the semilocal search for the defect's structures."]}}